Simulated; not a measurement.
{"formula": "MgTiIr2", "space_group": "P4/mmm", "property": "electric field gradients and quadrupole couplings", "method": {"name": "r²SCAN", "program": "dft", "known_error": "These runs use's own PAW data, which differ from the ground state's."}, "notes": ["The gradients are for atoms at rest. Vzz is the tensor's principal value of largest size. A coupling is the size of eQVzz/h, for the isotope's tabulated quadrupole moment Q (Stone, IAEA, INDC(NDS)-0833, 2021).", "Spin–orbit coupling is left out, which can move the gradients at and beside Ir. In our tests it moved some heavy elements' by next to nothing, and Bi's in Bi₂Se₃ by over half."], "caution": "Some of these results are doubtful; see the notes after them.", "structure": {"cell": {"a": 3.097, "c": 6.159}, "sites": [["Mg", "1a", 0, 0, 0], ["Ti", "1b", 0, 0, 0.5], ["Ir", "2h", 0.5, 0.5, 0.262]], "relaxed_in": "r²SCAN", "starting_structure": "a calculated one from the Open Quantum Materials Database"}, "values": {"sites": {"Mg": {"Vzz_1e21_V_per_m2": -0.03}, "Ti": {"Vzz_1e21_V_per_m2": 0.72, "asymmetry": 0.0, "isotope": "49Ti", "quadrupole_coupling_size_MHz": 4.3, "highest_NQR_line_MHz": 0.922}, "Ir": {"Vzz_1e21_V_per_m2": -6.47, "asymmetry": 0.0, "Vzz_axis": "along c (towards a neighbouring Ir)", "isotope": "191Ir", "quadrupole_coupling_size_MHz": 128, "highest_NQR_line_MHz": 63.8}}}, "ground_state": {"method": "r²SCAN", "program": "dft", "energy_above_hull_meV_per_atom": 11, "magnetic_order": "none"}, "notes_on_the_results": {"notes": ["By Löwdin's projections in the DFT code, Ir's d orbitals hold 8.22 electrons, and dxy + dx²−y² − (dxz + dyz)/2 − dz² is −0.04, with z along the axis of Vzz. These counts move charge from anions to cations, so they compare only between sites with like neighbours, and to about 0.03 electron. A positive imbalance makes Vzz more positive, but uneven p orbitals, which aren't counted, often outweigh it.", "The gradient at Ir is less sure than the known error says.", "At Mg and Ti, a coarser mesh of k-points may change the gradient by up to a quarter, or by 0.04 × 10²¹ V/m² where it is small.", "At Mg the asymmetry comes out as 0.00, and 25Mg's coupling and highest NQR line as 0.125 and 0.038 MHz. Only Vzz is given as a value, and it shows only that the gradient is near zero, since in a metal so small a one may be mostly the k-mesh's noise.", "The remaining notes are on the crystal's structure and ground state.", "The crystal lies 11 meV per atom above another structure of this formula, one from the Materials Project in space group Fm-3m."]}, "run_times": {"this_property": ["r²SCAN single point with electric field gradients (4 atoms, 16,848 k-points): 86 s on 4 vCPUs (Intel Xeon).", "r²SCAN single point with electric field gradients on a coarser k-mesh as a check (4 atoms, 6,498 k-points): 56 s on 4 vCPUs (Intel Xeon).", "r²SCAN single point (4 atoms, 3,584 k-points): 17 s on 4 vCPUs (AMD EPYC).", "Together these used 11 vCPU-minutes."]}}